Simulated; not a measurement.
{"material": "amorphous In₁₃S₆₆Te₂₁", "family": "infrared chalcogenide glasses", "design": {"base": "S", "second": "Te", "second_percent": 21, "third": "In", "third_percent": 13, "fourth": null, "fourth_percent": 0}, "nominal_atomic_percent": {"In": 13.0, "S": 66.0, "Te": 21.0}, "method": "One cell of this glass, which learned potentials quenched from the melt and DFT then relaxed. One cell's values scatter about the glass's. The melts were cooled under a load, which was chosen to bring six trial glasses near their measured densities. So fast a quench leaves more disorder than a real glass has, and the composition may really crystallise or unmix. VASP then calculated the cells in r²SCAN+rVV10 at one k-point, without spin. A cell counts as relaxed if no force is over 0.15 eV/Å. A learned potential proposes how the ions follow a strain or a field, and directions in which it slides are pinned. That can leave one cell's modulus a fifth too high. The moduli are Voigt's averages, an upper bound. Neighbours are counted within 0.4 Å of the sum of their covalent radii but not across four-membered rings, and their means are over the atoms. The mean bond length averages each kind of bond's median. The formation energy is from the elements' crystals and molecules, whose runs had their own cutoff and k-meshes, with no correction. The electrons' responses are plain r²SCAN's. The spectrum is of independent electrons on a finer mesh, with the empty bands raised by HSE06's shift. Tauc's line is fitted where α is 100,000 to 400,000 per cm. The index is at 1550 nm, from that spectrum alone. The index leaves out the defects' absorption, below the Tauc gap or under 0.25 eV in r²SCAN. A nearly gapless cell's index can be a fifth from the others'.", "check_against_measurements": {"summary": "Against measurements on chalcogenide films and glasses, this method's mean error, and its root-mean-square error in a change, were: density 3% low and 4% (32 cases, and 1 with no value); Young's modulus 14% low and 20% (32 cases); index 7% high and 11% (18 cases); dielectric constant κ 4% high and 24% (8 cases, and 2 with no value); Tauc gap 22% low and 29% (27 cases). Over amorphous materials of all sorts, they were 1% high and 2% for 50 bond lengths, and 1% high and 13% for 53 coordination numbers. Between like materials the Tauc gap did no better than predicting no change. There were too few cases to judge dielectric constant κ. No formation energy or thermal conductivity was compared.", "properties": {"density": {"bar": "met", "least_change_taken_as_resolved": "10%"}, "Young's modulus": {"bar": "missed, with an error in a change of 20%, against a bar of 13% and 44% for predicting no change", "least_change_taken_as_resolved": "22%"}, "refractive index": {"bar": "missed, with an error in a change of 11%, against a bar of 3.5% and 22% for predicting no change", "least_change_taken_as_resolved": "13%"}, "mean bond length": {"bar": "missed, with an error in a change of 2.7% among films, against a bar of 2% and 22% for predicting no change", "least_change_taken_as_resolved": "4%"}, "mean coordination number": {"bar": "missed, with an error in a change of 13% (15% among films), against a bar of 10% and 69% for predicting no change", "least_change_taken_as_resolved": "17%"}}, "failed": {"Tauc gap, between like materials": "an error in a change of 29%, against a bar of 9% and 24% for predicting no change"}}, "atoms_in_the_cell": {"In": 14, "S": 67, "Te": 21}, "density_g_per_cm3": 3.845, "youngs_modulus_gpa": 19.928, "mean_coordination": 2.647, "mean_bond_length_angstrom": 2.461, "formation_energy_ev_per_atom": -0.115, "bulk_modulus_gpa": 16.72, "shear_modulus_gpa": 7.657, "failures": [], "structure_from_the_learned_potential": {"cubic_cell_side_angstrom": 13.975, "positions_angstrom": {"In": [[7.374, 12.986, 6.626], [4.443, 1.86, 6.976], [1.498, 6.679, 3.658], [8.187, 7.774, 3.975], [6.067, 5.005, 5.462], [6.118, 9.809, 9.586], [11.922, 8.367, 4.217], [7.757, 2.88, 7.859], [6.95, 1.721, 4.214], [4.884, 7.559, 2.908], [9.974, 5.758, 7.117], [6.856, 6.281, 9.109], [5.142, 8.745, 6.242], [1.726, 10.277, 4.115]], "S": [[11.337, 7.753, 7.818], [7.719, 2.136, 1.918], [6.825, 5.813, 3.147], [11.647, 0.973, 5.668], [0.454, 5.049, 5.432], [6.453, 0.8, 8.125], [9.665, 12.226, 2.217], [5.932, 12.363, 0.193], [9.808, 9.584, 5.027], [10.463, 6.252, 4.591], [2.829, 4.691, 2.611], [10.036, 11.744, 11.992], [13.792, 5.834, 8.796], [3.454, 4.028, 13.429], [10.306, 0.658, 4.225], [3.982, 6.687, 5.199], [9.122, 0.79, 10.759], [13.758, 2.568, 2.861], [13.208, 12.759, 2.804], [9.43, 7.792, 1.687], [11.702, 3.863, 7.132], [10.221, 12.512, 4.092], [4.75, 10.944, 0.966], [5.199, 6.941, 0.499], [2.27, 6.834, 12.02], [6.526, 10.714, 7.344], [6.755, 13.3, 4.341], [12.623, 4.166, 8.93], [13.819, 6.304, 1.711], [4.764, 2.887, 4.727], [4.55, 1.117, 1.626], [10.552, 13.766, 11.778], [13.332, 11.038, 3.933], [2.766, 3.469, 11.638], [2.978, 10.279, 6.399], [11.38, 7.017, 11.11], [13.302, 4.311, 12.063], [13.124, 1.542, 13.723], [6.755, 11.687, 12.399], [11.256, 10.807, 10.63], [2.632, 0.99, 1.123], [8.859, 4.682, 9.166], [8.084, 6.071, 12.579], [13.674, 11.446, 7.675], [6.198, 9.413, 4.002], [2.398, 10.394, 9.984], [5.074, 11.286, 11.262], [4.835, 7.873, 8.697], [0.855, 1.076, 7.848], [6.337, 5.793, 11.565], [2.457, 13.612, 13.473], [12.431, 7.885, 12.674], [8.235, 8.652, 10.197], [3.643, 13.482, 6.52], [6.235, 2.556, 10.891], [7.575, 6.87, 6.599], [2.581, 8.657, 2.447], [9.62, 12.805, 7.676], [2.256, 13.527, 5.026], [2.999, 12.373, 3.528], [13.199, 2.289, 11.836], [2.481, 1.728, 8.927], [8.276, 3.423, 5.516], [0.153, 8.247, 5.251], [13.124, 11.202, 11.361], [11.21, 8.785, 1.87], [5.404, 4.24, 7.944]], "Te": [[4.019, 8.291, 12.94], [3.406, 5.46, 10.311], [0.33, 8.937, 11.474], [10.817, 1.814, 0.642], [5.818, 3.194, 0.77], [11.872, 12.275, 0.911], [0.026, 13.114, 9.275], [10.663, 4.52, 1.207], [1.415, 9.498, 8.102], [1.064, 2.756, 4.818], [7.837, 2.107, 12.614], [8.36, 8.491, 12.653], [10.461, 1.072, 7.882], [1.862, 5.288, 7.621], [10.852, 4.837, 11.961], [1.056, 4.368, 1.115], [11.617, 4.198, 3.804], [9.722, 9.43, 7.452], [2.351, 11.319, 0.175], [3.607, 13.568, 9.787], [4.798, 0.843, 11.873]]}}, "structure_relaxed_by_dft": {"cubic_cell_side_angstrom": 14.06, "positions_angstrom": {"In": [[7.363, 13.046, 6.653], [4.461, 1.91, 7.098], [1.546, 6.667, 3.705], [8.243, 7.761, 4.053], [6.131, 5.044, 5.602], [6.171, 9.863, 9.579], [12.018, 8.668, 4.069], [7.816, 2.852, 8.045], [6.996, 1.794, 4.323], [4.923, 7.528, 2.993], [9.985, 5.751, 7.224], [6.874, 6.339, 9.216], [5.189, 8.771, 6.297], [1.663, 10.208, 4.241]], "S": [[11.495, 7.7, 7.841], [7.755, 2.099, 1.967], [6.883, 5.785, 3.253], [11.58, 0.996, 5.623], [0.428, 5.033, 5.464], [6.451, 0.753, 8.208], [9.766, 12.306, 2.07], [6.062, 12.532, 14.029], [9.874, 9.627, 5.063], [10.57, 6.337, 4.672], [2.884, 4.627, 2.705], [10.102, 11.899, 12.171], [13.843, 5.789, 8.838], [3.463, 4.137, 13.49], [10.164, 0.708, 4.248], [4.009, 6.686, 5.296], [9.455, 0.963, 10.939], [13.939, 2.52, 2.878], [13.215, 12.789, 2.889], [9.217, 8.567, 1.76], [11.735, 3.814, 7.236], [10.126, 12.638, 3.966], [5.011, 11.068, 0.83], [5.181, 6.932, 0.562], [2.391, 7.023, 12.062], [6.595, 10.736, 7.327], [6.659, 13.438, 4.373], [12.758, 4.079, 8.985], [13.989, 6.247, 1.715], [4.792, 2.933, 4.834], [4.643, 1.115, 1.649], [10.684, 13.898, 12.078], [13.365, 11.122, 4.105], [2.814, 3.558, 11.699], [2.999, 10.343, 6.472], [11.358, 6.96, 11.098], [13.438, 4.362, 12.179], [13.208, 1.693, 13.984], [6.756, 11.914, 12.161], [11.201, 10.988, 10.689], [2.717, 0.933, 1.176], [8.906, 4.739, 9.342], [8.0, 6.232, 12.773], [13.708, 11.375, 7.67], [6.232, 9.415, 4.045], [2.297, 10.45, 10.023], [5.014, 11.382, 11.19], [4.826, 7.925, 8.759], [0.858, 0.954, 7.817], [6.339, 5.861, 11.692], [2.563, 13.652, 13.59], [12.244, 8.011, 12.657], [8.283, 8.702, 10.25], [3.739, 13.593, 6.306], [6.403, 2.593, 10.952], [7.649, 6.955, 6.732], [2.603, 8.657, 2.523], [9.633, 12.874, 7.665], [2.489, 13.741, 4.742], [2.965, 12.293, 3.444], [13.377, 2.328, 12.047], [2.457, 1.72, 8.861], [8.334, 3.483, 5.675], [0.104, 8.223, 5.263], [13.118, 11.247, 11.333], [11.183, 8.03, 1.748], [5.488, 4.256, 8.065]], "Te": [[4.194, 8.356, 13.041], [3.377, 5.554, 10.357], [0.148, 8.968, 11.581], [10.902, 2.018, 0.681], [5.923, 3.178, 0.813], [12.094, 12.106, 0.936], [0.032, 13.071, 9.218], [10.622, 4.756, 1.236], [1.42, 9.507, 8.121], [1.049, 2.737, 4.869], [7.937, 2.144, 12.734], [8.345, 8.64, 12.7], [10.492, 1.04, 7.897], [1.834, 5.343, 7.609], [10.992, 4.795, 12.045], [1.16, 4.308, 1.168], [11.516, 4.307, 3.808], [10.118, 9.558, 7.48], [2.58, 11.325, 0.104], [3.58, 13.555, 9.887], [4.804, 0.943, 11.783]]}}, "run_times": ["melt and quench on a learned NEP in LAMMPS, and an anneal on PET-MAD-S 1.6, 6 runs (98 to 102 atoms): 1,458 to 1,749 s each on 4 vCPUs (AMD EPYC).", "r²SCAN+rVV10 relaxation in VASP, 6 runs (98 to 102 atoms): 968 to 3,314 s each on 16 vCPUs (AMD EPYC).", "r²SCAN response to a field in VASP, with no result, 3 runs: 81 to 160 s each on 16 vCPUs (AMD EPYC).", "r²SCAN+rVV10 elastic constants in VASP, 6 runs (98 to 102 atoms): 1,219 to 2,164 s each on 16 vCPUs (AMD EPYC).", "HSE06 levels in VASP, 4 runs (98 to 102 atoms): 194 to 1,051 s each on 16 vCPUs (AMD EPYC).", "r²SCAN optical spectrum in VASP, 4 runs (98 to 102 atoms): 483 to 904 s each on 16 vCPUs (AMD EPYC).", "r²SCAN response to a field in VASP (102 atoms): 3,766 s on 16 vCPUs (AMD EPYC).", "r²SCAN+rVV10 force constants in VASP (102 atoms): 771 s on 16 vCPUs (AMD EPYC)."]}